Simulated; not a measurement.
{"formula": "Sc2MgHf", "space_group": "R-3m", "property": "magnetic ground state among collinear orders", "method": {"name": "r²SCAN", "program": "dft", "known_error": "On metals with no moment on V to Ni or in an f shell in our tests, it told rightly whether a magnet has a net moment or is an antiferromagnet in 4 of 7, gave moments to 7 of 18 that have no magnetic order, and made weak magnets' moments several times too large. Its competing phases and elements may have used any of our builds. Put on one zero, their energies agreed within 0.13 meV per atom in nine of ten, but about one magnetic run in fifty ended in another state."}, "notes": ["The moments are spins alone, and a site's is that within a sphere whose radius is about 0.4 of its atom's shortest bond.", "The values with spin–orbit coupling rest on a further run, with no atom moved and the spins started along c. All the others leave it out."], "caution": "Some of these results are doubtful; see the notes after them.", "structure": {"cell": {"a": 3.226, "c": 31.546}, "sites": [["Sc", "6c", 0, 0, 0.2473], ["Mg", "3a", 0, 0, 0], ["Hf", "3b", 0, 0, 0.5]], "relaxed_in": "r²SCAN", "starting_structure": "a calculated one from the Alexandria database"}, "values": {"magnetic_order": "antiferromagnetic", "kind_of_order_is_decided_in_this_method": false, "net_moment_μB_per_formula_unit": 0.0, "site_moments_μB": {"Sc": [0.22, -0.22]}, "with_spin_orbit": {"sizes_of_spin_moments_μB": {"Sc": 0.21}}, "without_it_on_the_same_k_points": {"sizes_of_spin_moments_μB": {"Sc": 0.22}}, "list_of_orders": [{"order": "the ground state's order (spins opposed in all of the Sc–Sc pairs at 5.42 Å and none at 5.74 Å)", "energy_meV_per_magnetic_atom": -2.3}, {"order": "parallel spins", "energy_meV_per_magnetic_atom": 0}, {"order": "spins opposed in all of the Sc–Sc pairs at 5.42 Å and all at 5.74 Å", "energy_meV_per_magnetic_atom": 0.0}, {"order": "spins opposed in none of the Sc–Sc pairs at 5.42 Å and all at 5.74 Å", "energy_meV_per_magnetic_atom": 2.3}]}, "ground_state": {"method": "r²SCAN", "program": "dft", "energy_above_hull_meV_per_atom": 49}, "notes_on_the_results": {"notes": ["By their coarse meshes of k-points, the list's energies can be several meV off.", "Another structure of this formula, one from OQMD in space group P4/mmm, lies 44 meV per atom below the crystal.", "The magnetic order is undecided, since the lowest states are too close to rank with confidence. One of them has a net moment of 0.8 μB per formula unit, and the values are for another. Spins are parallel out to 3.23 Å, and opposed in all of the Sc–Sc pairs at 5.42 Å and in none at 5.59 Å. The spins form (001) layers 5.1 to 5.4 Å apart, two up and two down. DFT often gives a metal weak moments that the real one lacks, so this one's may not be real.", "This is the lowest state found from nine collinear starts. The list's distances and energies, per Sc, are from rougher runs with fewer k-points, on the structure relaxed from parallel spins. With the full k-points, and relaxed only where that promised a gain, this state lies 2.0 meV per Sc below parallel spins. Relaxing this order promised next to no gain, so its structure is the one to which the parallel start relaxed. The list leaves out the state without moments, which lies at +7.7."]}}